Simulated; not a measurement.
{"formula": "Sr2Co2Ge2N", "space_group": "C2/m", "property": "plasma frequency and Fermi velocity", "method": {"name": "r²SCAN", "program": "The DFT code and BoltzTraP2 26.3.1", "known_error": "In our tests on 28 metals, its plasma frequencies missed the measured ones by 13% in the median and were mostly too high, most of all in the magnets Fe and FeSn, at 1.7 and 2.6 times the measured."}, "notes": ["BoltzTraP2 interpolated the bands from 3362 irreducible k-points. The sums over the Fermi surface are at 300 K, without spin–orbit coupling, averaged over magnetic domains. The plasma frequency is Drude's, unscreened. All electrons are taken to have one mean free path λ, which isn't calculated. Correlations that make electrons heavier are left out.", "These are the figures of the magnetic order that is given, and can change much with that order.", "The remaining notes are on the crystal's structure and ground state.", "r²SCAN can give a metal moments that are too large, or that the real one lacks, and can choose the wrong order.", "r²SCAN puts the magnetic metals Cr, Fe and Co too low in energy beside many of their compounds, so this crystal's energy above the hull may be too high."], "caution": "The crystal's structure or ground state is in some doubt; see the notes after the results.", "values": {"plasma_frequency_eV": 1.81, "rms_fermi_velocity_1e5_m_per_s": 2.14, "resistivity_times_mean_free_path_1e-16_ohm_m2": 37.4, "lowest_plasma_frequency_eV": 1.25, "highest_plasma_frequency_eV": 2.23, "resistivity_times_mean_free_path_along_best_axis_1e-16_ohm_m2": 24.4, "resistivity_times_mean_free_path_along_worst_axis_1e-16_ohm_m2": 70.7}, "structure": {"cell": {"a": 11.904, "b": 4.019, "c": 7.208, "beta": 130.35}, "sites": [["Sr", "4i", 0.4448, 0, 0.1874], ["Co", "4i", 0.1791, 0, 0.2891], ["Ge", "4i", 0.1865, 0, 0.6249], ["N", "2a", 0, 0, 0]], "relaxed_in": "r²SCAN", "starting_structure": "a calculated one from the Alexandria database"}, "ground_state": {"method": "r²SCAN", "program": "dft", "energy_above_hull_meV_per_atom": 18, "magnetic_order": "antiferromagnetic"}, "notes_on_the_results": {"notes": ["The plasma frequency is 2.23 eV at 2° from the normal to the bc plane, 1.82 along b and 1.25 at 2° from c, with a root mean square of 1.81. On their own k-mesh, these sums have 0.51 states per eV and atom at the Fermi level.", "The resistivity times λ is 24.4 × 10⁻¹⁶ Ω m² at 4° from the normal to the bc plane, 39.7 along b and 70.7 at 4° from c, with a harmonic mean of 37.4.", "The remaining notes are on the crystal's structure and ground state.", "In its magnetic order, a distortion strains the crystal by up to 0.6% and shifts atoms by up to 0.03 Å, which is averaged out in the structure that is given."]}, "run_times": {"this_property": ["r²SCAN single point with band energies, 13 runs (14 atoms, 384 k-points, spin-polarised): from 72 s (bands at 170 k-points) to 2.0 min (bands at 320 k-points) on 16 vCPUs (AMD EPYC), summing to 20 min.", "BoltzTraP2, band interpolation and Boltzmann transport, 3 runs (14 atoms, 12 bands): from 4 s (170 irreducible k-points) to 7 s (1,288 irreducible k-points) on 4 vCPUs (AMD EPYC), summing to 15 s.", "BoltzTraP2, band interpolation and Boltzmann transport (14 atoms, 12 bands, 3,362 irreducible k-points): 32 s on 32 vCPUs (AMD EPYC).", "Together these used 5.7 vCPU-hours."]}}